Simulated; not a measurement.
{"formula": "C7H4N2O2", "space_group": "P2_12_12_1", "property": "refractive index and optical absorption", "method": {"name": "r²SCAN+rVV10 by independent particles, moved to HSE06's gap, without excitons, local fields, phonons or spin–orbit coupling", "program": "dft", "known_error": "In our tests on three crystals of molecules or rare-gas atoms the refractive index was 6 to 9% too high, partly because their relaxed cells are denser than the measured ones."}, "notes": ["Local fields, which are strong in a molecule or a molecular ion, would lower the index most along its bonds, and can halve the birefringence, though they hardly changed a carbonate's.", "The onsets rest on HSE06's gap, which is too narrow in such crystals, and leave out excitons, which lower a real edge and so take back much of that error, or reverse it. In our two tests, that gap lay 0.3 and 0.4 eV above the measured edge of absorption.", "Coordinates of k are in the reciprocal axes of the conventional cell.", "The remaining notes are on the crystal's structure and ground state.", "In a crystal of molecules, the gap in r²SCAN+rVV10 was typically 35 to 45% narrower than by G₀W₀ in our tests."], "values": {"refractive_index_at_long_wavelengths": 1.87, "electronic_permittivity": 3.49, "refractive_index_at_589_nm": 1.95, "refractive_index_at_589_nm_by_polarisation": {"along a": 1.99, "along b": 1.98, "along c": 1.89}, "birefringence_at_long_wavelengths": 0.083, "birefringence_at_589_nm": 0.104, "abbe_number": 12, "onset_of_direct_absorption_at_1_per_μm_eV": 3.74, "onset_above_band_gap_eV": 0.0, "onset_of_direct_absorption_at_10_per_μm_eV": 3.75, "direct_absorption_at_589_nm_per_μm": 0, "efficiency_of_an_ideal_solar_cell_0.5_μm_thick_by_direct_absorption_percent": 0.4}, "structure": {"cell": {"a": 4.993, "b": 5.971, "c": 21.199}, "sites": [["C", "4a", 0.0241, 0.2471, 0.0991], ["C", "4a", 0.0219, 0.3542, 0.7919], ["C", "4a", 0.0195, 0.0561, 0.3261], ["C", "4a", 0.0975, 0.8459, 0.3485], ["C", "4a", 0.1837, 0.6696, 0.1432], ["C", "4a", 0.227, 0.3611, 0.0684], ["C", "4a", 0.1974, 0.4298, 0.5909], ["H", "4a", 0.0423, 0.5849, 0.4174], ["H", "4a", 0.1202, 0.1262, 0.2853], ["H", "4a", 0.1749, 0.7116, 0.5278], ["H", "4a", 0.2524, 0.8314, 0.1596], ["O", "4a", 0.0702, 0.6197, 0.9236], ["O", "4a", 0.137, 0.907, 0.9838], ["N", "4a", -0.0181, 0.3103, 0.5589], ["N", "4a", 0.1999, 0.2661, 0.8178]], "relaxed_in": "r²SCAN+rVV10", "starting_structure": "a measured one from the Crystallography Open Database"}, "ground_state": {"method": "r²SCAN+rVV10", "program": "dft", "energy_above_hull_meV_per_atom": 547, "magnetic_order": "none"}, "notes_on_the_results": {"notes": ["Every transition is moved up by 0.78 eV, which makes the least direct gap 3.74 eV, as in HSE06. That is also its band gap.", "The transition across r²SCAN+rVV10's least direct gap, at a point near k = (0.45, 0.43, 0.05), is allowed: its Kane energy 2|p|²/m is 1.44 eV, as a mean over polarisations (2.8 along a, 0.57 along b and 0.90 along c). Several states lie at each end, and the Kane energy is summed over those at one end.", "Up to 11 eV, the mean ε₂, smoothed by 0.1 eV, has 6 peaks, of which the lowest in energy and the most prominent are 4.9 at 4.0 eV, 5.5 at 6.1 eV, 2.3 at 8.3 eV and 1.7 at 9.3 eV."]}, "run_times": {"this_property": ["HSE06 single point with band energies (60 atoms, 18 k-points, bands at 9 k-points): 63 s on 32 vCPUs (Intel Xeon).", "r²SCAN+rVV10 single point with independent-particle optics (60 atoms, 30 k-points, 258 bands, k·p interpolation between the k-points): 39 s on 16 vCPUs (AMD EPYC).", "r²SCAN+rVV10 single point with independent-particle optics (60 atoms, 30 k-points, 1 k-point for the optics, 86 empty bands): 37 s on 16 vCPUs (AMD EPYC).", "Together these used 54 vCPU-minutes."]}}